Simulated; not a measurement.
{"formula": "Na2AmIO6", "space_group": "R-3", "property": "effective masses", "method": {"name": "r²SCAN without spin–orbit coupling or phonons, as the bare bands' conductivity masses, averaged over each edge's carriers at 300 K", "program": "The DFT code and BoltzTraP2 26.3.1"}, "notes": ["A carrier's mass is the harmonic mean over directions.", "The distance to the next band is the least at one k-point, among the states within 0.1 eV of the edge.", "A density-of-states mass is that of one band with both spins which would hold as many carriers.", "The moments are held in their order, which a real crystal may have lost at 300 K. Another order, even of nearly the same energy, can halve or double a heavy mass.", "In reality an actinide's 5f bands are much changed by spin–orbit coupling and by correlation, which are left out, so the figures for any edge that is made of them are only a rough guide.", "Coordinates of k are in the reciprocal axes of the conventional cell.", "The remaining notes are on the crystal's structure and ground state.", "Nearly all the compounds of Am from which the hull is built are copies of like elements' compounds, so a missing competing phase is likelier than usual.", "A partly filled 5f shell has several states in r²SCAN, and a calculation can end in one that is up to 0.1 eV per atom above the lowest, with another gap and another ranking of the magnetic orders. In our tests against measurement, r²SCAN bound trivalent americium too weakly, by about 0.8 eV for each Am atom, and tetravalent by 0.4. So it can make americium divalent where it really isn't.", "The ground state's moments on americium are the spins alone, without the orbital moments that spin–orbit coupling brings. In trivalent americium, the usual kind, the orbital moment cancels the spin, so americium may really have no moment.", "r²SCAN puts the filled 5f levels of americium too high and the empty ones too low, so the real gap may be much wider than r²SCAN's, as it was by 1.5 to 2 eV in our tests of three dioxides.", "The ground state's two gaps alone don't show whether spin–orbit coupling has inverted the bands.", "With spin–orbit coupling a gap in r²SCAN is usually too narrow, unless the bands are inverted, so it needn't be nearer the real one than the gap without.", "r²SCAN can choose the wrong magnetic order, or give one to a crystal that really has none."], "caution": "Some of these results are doubtful; see the notes after them.", "values": {"electron_mass_mₑ": 4.9, "electron_masses_by_direction_mₑ": {"in the ab plane": 5.5, "along c": 4.1}, "electron_density_of_states_mass_mₑ": 4.1, "effective_density_of_conduction_states_at_300_K_per_cm3": 2.1e+20, "conduction_bottom_at": "zone-boundary point k = (0, 0, 1.5)", "distance_to_the_next_conduction_band_of_its_spin_eV": 1.34, "distance_to_the_conduction_bottom_of_the_other_spin_eV": 1.02, "hole_mass_mₑ": 4.5, "hole_masses_by_direction_mₑ": {"in the ab plane": 3.9, "along c": 6.6}, "hole_density_of_states_mass_mₑ": 7.4, "effective_density_of_valence_states_at_300_K_per_cm3": 5.1e+20, "valence_top_at": "zone-boundary point k = (0, 0, 1.5)", "distance_to_the_next_valence_band_of_its_spin_eV": 0.0, "distance_to_the_valence_top_of_the_other_spin_eV": 2.1}, "structure": {"cell": {"a": 5.769, "c": 13.891}, "sites": [["Na", "6c", 0, 0, 0.265], ["Am", "3a", 0, 0, 0], ["I", "3b", 0, 0, 0.5], ["O", "18f", 0.0453, 0.4275, 0.2452]], "relaxed_in": "r²SCAN", "starting_structure": "a guess, made by putting other elements into another crystal's structure, with its cell estimated from like compounds, by learned potentials and a fit to DFT's volumes"}, "ground_state": {"method": "r²SCAN", "program": "dft", "energy_above_hull_meV_per_atom": 81, "magnetic_order": "ferromagnetic", "kind_of_order_is_decided_in_this_method": false}, "notes_on_the_results": {"notes": ["Spin–orbit coupling, which is left out, takes much of r²SCAN's gap, so the real masses may be far from these, and even several times lighter.", "Two bands of one spin meet at the valence top, to within 5 meV.", "The gap of these bands, 0.38 eV, is well under HSE06's, 2.72, so their edges may be other states than the real ones, or have other shapes.", "The remaining notes are on the crystal's structure and ground state.", "The magnetic order is undecided, since the lowest states are too close to rank with confidence.", "The gap depends on the order: in r²SCAN and on the same k-points, another state, with opposed spins and no net moment, has a gap that is 0.14 eV wider."], "on_the_method": {"known_error": "We have no test on magnets or on bands as narrow as its electrons' and holes', whose masses depend strongly on the functional, and whose real carriers often hop as small polarons."}}, "run_times": {"this_property": ["r²SCAN single point with band energies, 5 runs (10 atoms, 400 k-points, spin-polarised): from 32 s (bands at 320 k-points) to 46 s (bands at 288 k-points) on 16 vCPUs (Intel Xeon), summing to 3.1 min.", "BoltzTraP2, band interpolation and Boltzmann transport (10 atoms, 3 bands, 589 irreducible k-points): 12 s on 4 vCPUs (AMD EPYC).", "Together these used 51 vCPU-minutes."]}}